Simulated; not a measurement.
{"formula": "RbNaS", "space_group": "P4/nmm", "property": "point defect", "of": {"defect": "F on S's site"}, "method": {"name": "HSE06 supercell at one k-point, with the atoms held where r²SCAN+rVV10 left them after a search in PBEsol, and corrected for its size", "program": "VASP 6.6.1, with our DFT code for the band gap and the permittivities, and pydefect 0.10.1 for the correction"}, "notes": ["Charges from +1 to −1 were calculated, in a supercell of 48 atoms whose images lie 12.0 Å apart. There, at one mean-value k-point, away from Γ, VASP relaxed twelve defect structures with PBEsol, and then, with r²SCAN+rVV10, the best at each charge that the defect held. A relaxation stops, often at its first step in the second functional, once it is predicted to gain under 4 meV more in the first or 8 meV in the second, and that gain is counted. One that runs out of steps may have up to 50 meV left. The size correction (after Kumagai and Oba) uses a static permittivity of 6.9 to 7.6 by axis.", "Only the nearest neighbours are listed, so longer bonds may be left out.", "The remaining notes are on the crystal's structure and ground state.", "The gap in r²SCAN+rVV10 is typically 20 to 30% too narrow, by our tests."], "caution": "Some of these results are doubtful; see the notes after them.", "structure": {"origin_choice": 2, "cell": {"a": 4.664, "c": 7.508}, "sites": [["Rb", "2c", 0.25, 0.25, 0.3509], ["Na", "2a", 0.75, 0.25, 0], ["S", "2c", 0.25, 0.25, 0.7943]], "relaxed_in": "r²SCAN+rVV10", "starting_structure": "a measured one from the Crystallography Open Database"}, "values": {"host_band_gap_eV": 3.46, "stable_charges": [1, 0], "transition_levels": [{"charges": "+1/0", "above_valence_band_eV": 2.88, "below_conduction_band_eV": 0.59}]}, "ground_state": {"method": "r²SCAN+rVV10", "program": "our DFT code", "energy_above_hull_meV_per_atom": 0, "magnetic_order": "none"}, "notes_on_the_results": {"notes": ["VASP then ran HSE06 on three of the defect's structures and on the perfect cell, with the atoms held. Those are the states that were stable in r²SCAN or might become so, and the hybrid hasn't tested any other charge. The valence-band top is the perfect cell's highest level, moved by r²SCAN's step from its k-point to the true top, and the gap of 3.5 eV is HSE06's by our DFT code.", "As the Fermi level rises through the gap, the defect's charge goes from +1 to 0. (+1/0) lies 2.88 eV above the valence-band top and 0.59 eV below the conduction-band bottom. No negative state was found to be stable in the gap (though the crossing (0/−1) lies only 0.18 eV inside the conduction band).", "Counting from the valence-band top, the study from r²SCAN+rVV10's energies, in the same gap, has (+1/0) at 2.72 eV.", "At a charge of +1, it has 4 Na at 2.31 Å and 1 Rb at 3.12 Å, where S had 4 Na at 2.80 Å and 5 Rb at 3.33 to 3.47 Å (of which 5 Rb are now 4.11 to 4.61 Å away), and lies 1.1 Å off the site. At a charge of 0, with one unpaired electron and 68% of the atoms' spin on five Rb, it has 4 Na at 2.24 Å and 1 Rb at 2.75 Å, where S had 4 Na at 2.80 Å and 5 Rb at 3.33 to 3.47 Å (of which 5 Rb are now 4.32 to 5.08 Å away), and lies 1.5 Å off the site.", "HSE06 often makes so wide a gap too narrow, by a few tenths of an eV or, in the widest, by over 2 eV, so levels may lie further from one edge or both than is given, and one just inside the true gap may be missed.", "The remaining notes are on the crystal's structure and ground state.", "Learned potentials relaxed some other structures of this formula and put them higher, and DFT didn't calculate them, so one may still be lower."], "on_the_method": {"known_error": "Twenty donors' levels were 0.13 eV from measured ones on average, but the eight deeper than 0.1 eV were 0.3 off and the worst 1.2."}}, "run_times": {"this_property": ["Our DFT code, r²SCAN single point, 2 runs (6 atoms): 6 s (75 k-points) and 9 s (256 k-points) on 4 vCPUs (AMD EPYC).", "Our DFT code, r²SCAN single point with band energies, 3 runs (6 atoms, 75 k-points): from 4 s (bands at 5 k-points) to 10 s (bands at 63 k-points) on 4 vCPUs (AMD EPYC), summing to 22 s.", "Our DFT code, HSE06 single point (6 atoms, 32 k-points): 8 s on 16 vCPUs (Intel Xeon).", "Our DFT code, r²SCAN single point with band energies (6 atoms, 128 k-points, bands at 4 k-points): 5 s on 4 vCPUs (Intel Xeon).", "Our DFT code, r²SCAN DFPT Γ-point phonons, permittivity and Born charges with their ground state (6 atoms, 75 k-points, further k-points of its own for the field's response): 22 s on 4 vCPUs (Intel Xeon).", "pydefect, finite-size charge corrections, 13 runs: 2 s each on 4 vCPUs, summing to 26 s.", "Its runs, timed or not, include those on the perfect crystal, and the semilocal search for the defect's structures."]}}